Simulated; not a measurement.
{"formula": "MgTiCu4In2", "space_group": "P4/mmm", "property": "magnetic ground state among collinear orders", "method": {"name": "r²SCAN", "program": "dft", "known_error": "On metals with no moment on V to Ni or in an f shell in our tests, it told rightly whether a magnet has a net moment or is an antiferromagnet in 4 of 7, gave moments to 7 of 18 that have no magnetic order, and made weak magnets' moments several times too large. Its competing phases and elements may have used any of our builds. Put on one zero, their energies agreed within 0.13 meV per atom in nine of ten, but about one magnetic run in fifty ended in another state."}, "notes": ["The moments are spins alone, and a site's is that within a sphere whose radius is about 0.4 of its atom's shortest bond."], "caution": "Some of these results are doubtful; see the notes after them.", "values": {"magnetic_order": "antiferromagnetic", "kind_of_order_is_decided_in_this_method": true, "net_moment_μB_per_formula_unit": 0.0, "site_moments_μB": {"Ti": [0.67, -0.67]}, "list_of_orders": [{"order": "the ground state's order (spins opposed in all of the Ti–Ti pairs at 4.42 Å)", "energy_meV_per_magnetic_atom": -15.4}, {"order": "no moments", "energy_meV_per_magnetic_atom": 0}]}, "structure": {"cell": {"a": 4.408, "c": 6.297}, "sites": [["Mg", "1a", 0, 0, 0], ["Ti", "1d", 0.5, 0.5, 0.5], ["Cu", "4i", 0, 0.5, 0.2591], ["In", "1b", 0, 0, 0.5], ["In", "1c", 0.5, 0.5, 0]], "relaxed_in": "r²SCAN", "starting_structure": "a calculated one from the Open Quantum Materials Database"}, "ground_state": {"method": "r²SCAN", "program": "dft", "energy_above_hull_meV_per_atom": 35}, "notes_on_the_results": {"notes": ["By their coarse meshes of k-points, the list's energies can be several meV off.", "Spins are opposed in all of the Ti–Ti pairs at 4.41 Å and in none at 6.23 Å. The spins form alternating (111) layers, 2.8 Å apart. Only some starts reach its moments, and DFT often gives such a metal moments that the real one lacks, so this one's may not be real.", "This is the lowest state found from nine collinear starts. The list's distances and energies, per Ti, are from rougher runs with fewer k-points, on the structure relaxed from parallel spins. With the two compared states relaxed and with the full k-points, this state lies 21 meV per Ti below the state without moments."]}}